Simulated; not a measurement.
{"formula": "Pd3In", "space_group": "I4/mmm", "property": "core-level shift in X-ray photoemission", "of": {"line": "Pd 3d", "reference": "palladium, in space group 225"}, "method": {"name": "r²SCAN without spin–orbit coupling, with a core electron lifted to the Fermi level on one atom in a supercell of 64 atoms, and the valence electrons relaxed (ΔSCF). Our own script subtracts the reference crystal's result", "program": "VASP 6.6.1", "known_error": "In our tests on 43 lines of metals it missed the measured shifts by 0.3 eV on average, and Pd's and Pt's in intermetallics were about 0.6 too high."}, "notes": ["The sites of Pd are numbered as the structure lists them, and a value without a site is the mean over its atoms.", "A positive shift is a higher binding energy than the reference's. The initial-state part is from the level's depth in the ground state, and the screening part is positive where the hole is screened less well than in the reference. Satellites, vibrations and surfaces are left out.", "The level's depth is from the crystal's own cell, and the screening part from two runs of the supercell with the same settings, with the hole and without. There the hole's atom is a species of its own, and the others may have softer PAW files.", "The reference was calculated at its measured structure."], "values": {"binding_energy_from_the_fermi_level_eV": 335.59, "binding_energy_shift_eV": 0.51, "initial_state_part_eV": -0.14, "screening_part_eV": 0.64, "binding_energy_from_the_fermi_level_by_site_eV": {"Pd1": 335.62, "Pd2": 335.65, "Pd3": 335.48}, "binding_energy_shift_by_site_eV": {"Pd1": 0.54, "Pd2": 0.57, "Pd3": 0.4}, "initial_state_part_by_site_eV": {"Pd1": -0.11, "Pd2": -0.11, "Pd3": -0.19}, "screening_part_by_site_eV": {"Pd1": 0.66, "Pd2": 0.68, "Pd3": 0.59}, "counted_from": "the Fermi level", "reference_counted_from": "the Fermi level"}, "structure": {"cell": {"a": 4.081, "c": 15.344}, "sites": [["Pd", "4c", 0, 0.5, 0], ["Pd", "4d", 0, 0.5, 0.25], ["Pd", "4e", 0, 0, 0.1261], ["In", "4e", 0, 0, 0.375]], "relaxed_in": "r²SCAN", "starting_structure": "a calculated one from the Materials Project"}, "ground_state": {"method": "r²SCAN", "program": "our DFT code", "energy_above_hull_meV_per_atom": 0, "magnetic_order": "none"}, "run_times": {"this_property": ["VASP, r²SCAN ground state with its core levels, 2 runs: 15 s (1 atom, 24×24×24 k-mesh) and 3.3 min (8 atoms, 800 k-points) on 16 vCPUs.", "VASP, r²SCAN ΔSCF core-level binding energy from a ground state and a core-hole run, 4 runs: from 4.9 min (27 atoms, 4×4×4 k-mesh) to 21 min (64 atoms, 25 k-points) on 16 vCPUs (AMD EPYC), summing to 60 min.", "Together these used 17 vCPU-hours.", "Its runs, timed or not, include those on its reference."]}}